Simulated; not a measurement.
{"formula": "CdSb2S3Br2", "space_group": "C2/m", "property": "orbital make-up of the electronic states", "method": {"name": "r²SCAN+rVV10, with Löwdin's projections of the states", "program": "our DFT code", "known_error": "In our tests on 61 crystals, our DFT code and VASP agreed within 0.05 eV on a centre and 1 point on a share nine times in ten, but another choice of orbitals often changes a share by 10 to 60% of itself, and typically moves a centre by 0.1 eV, or by 0.3 for an early metal's d and 0.7 for a metal's p."}, "notes": ["Our DFT code projects the states on free atoms' orbitals, made orthogonal by Löwdin's method, and our own script averages over energy, so counts and shares are approximate.", "A shell's centre is the mean energy of the middle 80% of its filled states, over all its element's atoms, and its marks are the means around their 10% and 90% points. Its count includes its share of the bonds, so a formally empty shell has one too.", "In our tests against measurement (in arXiv:1505.05245 and arXiv:2007.11150), r²SCAN put the d states of Zn and Cd 1.6 to 3.2 eV too high.", "Energies are from the valence-band top, and states are counted down to −17 eV. A shell may have gaps between its marks, so its centre is a mean and needn't be a level. Weight in a distant band can pull a mark far out, and the centre too.", "The shares of the highest filled and the lowest empty state are means over any states that are degenerate with them. Those within 0.3 eV can differ, since a flatter band nearby can outweigh that state.", "The rest of the states lies in shells that aren't named, such as most elements' outer s, or in no orbital, as between the atoms. Most metals' empty p shells aren't projected on, so their neighbours' counts and shares take in part of that weight.", "These states are calculated without spin–orbit coupling, which would split Br 4p and Sb 5p.", "The remaining notes are on the crystal's structure and ground state.", "The gap in r²SCAN+rVV10 is typically 20 to 30% too narrow, by our tests."], "values": {"filled_shells": {"Cd 4d": {"electrons_per_atom": 10.0, "centre_eV": -7.86, "lower_mark_eV": -8.0, "upper_mark_eV": -7.6}, "Sb 5s": {"electrons_per_atom": 1.9, "centre_eV": -7.93, "lower_mark_eV": -13.1, "upper_mark_eV": -1.1}, "Sb 5p": {"electrons_per_atom": 2.4, "centre_eV": null, "lower_mark_eV": null, "upper_mark_eV": -1.3}, "S 3p": {"electrons_per_atom": 4.6, "centre_eV": -2.47, "lower_mark_eV": null, "upper_mark_eV": -0.5}, "Br 4p": {"electrons_per_atom": 5.6, "centre_eV": -2.28, "lower_mark_eV": -4.2, "upper_mark_eV": -1.1}}, "shares_within_0.3_eV_of_the_valence_band_top_percent": {"S 3p": 71, "Sb 5s": 13, "Sb 5p": 7, "Br 4p": 5, "the rest": 3}, "shares_within_0.3_eV_of_the_conduction_band_bottom_percent": {"Sb 5p": 63, "S 3p": 15, "Sb 5s": 2, "Br 4p": 2, "the rest": 19}, "shares_of_the_highest_filled_state_percent": {"S 3p": 72, "Sb 5s": 12, "Sb 5p": 8, "Br 4p": 5, "Cd 4d": 1, "the rest": 2}, "shares_of_the_lowest_empty_state_percent": {"Sb 5p": 66, "S 3p": 13, "Sb 5s": 2, "the rest": 18}}, "structure": {"cell": {"a": 20.582, "b": 3.902, "c": 12.102, "beta": 119.48}, "sites": [["Cd", "4i", 0.1477, 0, 0.4405], ["Sb", "4i", 0.2058, 0, 0.0905], ["Sb", "4i", 0.452, 0, 0.212], ["S", "4i", 0.0332, 0, 0.2111], ["S", "4i", 0.1824, 0, 0.871], ["S", "4i", 0.3961, 0, 0.9778], ["Br", "4i", 0.289, 0, 0.6528], ["Br", "4i", 0.3985, 0, 0.4586]], "relaxed_in": "r²SCAN+rVV10", "starting_structure": "a calculated one from the Open Quantum Materials Database"}, "ground_state": {"method": "r²SCAN+rVV10", "program": "our DFT code", "energy_above_hull_meV_per_atom": 6, "magnetic_order": "none"}, "notes_on_the_results": {"notes": ["Part of Sb 5p lies far down, among the s bands, which pull its lower mark down to −12.0 eV, and can pull its centre too, which comes out at −4.12 eV, so neither is given as a value.", "Part of S 3p lies far down, among the s bands, which pull its lower mark down to −5.9 eV, so that isn't given as a value."]}, "run_times": {"this_property": ["Our DFT code, r²SCAN+rVV10 single point with density of states (16 atoms, 7×7×7 k-mesh, 15×15×15 k-mesh for the density of states): 9.0 min on 16 vCPUs (AMD EPYC)."]}}